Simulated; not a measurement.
{"formula": "KRuRhAs2", "space_group": "I-4m2", "property": "optical response and colour of a metal", "method": {"name": "r²SCAN", "program": "dft", "known_error": "In our tests on 21 metals, its reflectance near 633 nm missed the measured one by 4 percentage points in the median, but by 19 to 28 in copper, TiN and AuAl₂, and in an earlier test by 38 in VN."}, "notes": ["The spectrum is that of independent particles, without local fields or spin–orbit coupling. The free electrons' damping isn't calculated, but taken as 0.1 eV. The transitions between bands are smeared by 0.1 eV, and their lifetimes, which would smooth peaks and dips, are left out.", "A reflectance is a flat surface's at normal incidence, and the colour is that of its mirror reflection in daylight. They and ε are means over polarisations. The film is free-standing and has that mean ε, and the sunlight is AM1.5G. The sphere is far smaller than the wavelength, and a value for a range is a mean over photon energy.", "The lowest plasmon is taken as the first energy at which ε₁ rises through zero with an ε₂ under 2, or under 5 if that zero is sharp. The strongest peak of energy loss can lie far higher."], "values": {"unscreened_plasma_energy_of_free_electrons_eV": 2.84, "least_unscreened_plasma_energy_over_polarisations_eV": 1.21, "polarisation_of_plasmon_and_onset": "across c", "lowest_plasmon_eV": 0.78, "interband_onset_eV": null, "width_of_clear_window_above_plasmon_eV": 0.0, "reflectance_percent": {"450 nm": 42, "550 nm": 44, "633 nm": 41, "650 nm": 41}, "permittivity_at_633_nm": {"ε1": 9.4, "ε2": 13}, "interband_ε2": {"0.5 eV": 5.4, "0.75 eV": 1.6, "1 eV": 3.7, "1.25 eV": 7.2, "1.5 eV": 12, "2 eV": 13, "3 eV": 10, "5 eV": 4.1}, "colour_CIELAB": {"L*": 72, "a*": -5, "b*": 1, "C*": 5}, "sunlight_absorbed_by_an_opaque_piece_percent": 60, "daylight_through_a_10_nm_film_percent": 28, "width_of_hyperbolic_range_eV": 0.04, "absorption_of_a_small_sphere_in_water_um2_per_um3": {"400 to 700 nm": 15, "700 to 1350 nm": 3.5}, "mean_interband_ε2_from_800_to_2500_nm": 5.3}, "structure": {"cell": {"a": 4.037, "c": 13.329}, "sites": [["K", "2a", 0, 0, 0], ["Ru", "2c", 0, 0.5, 0.25], ["Rh", "2d", 0, 0.5, 0.75], ["As", "4e", 0, 0, 0.3495]], "relaxed_in": "r²SCAN", "starting_structure": "a calculated one from the Open Quantum Materials Database"}, "ground_state": {"method": "r²SCAN", "program": "dft", "energy_above_hull_meV_per_atom": 0, "magnetic_order": "none"}, "notes_on_the_results": {"notes": ["The free electrons' plasma energy is 2.84 eV (3.4 across c and 1.2 along c). The plasmon is given for light polarised across c, where the crystal conducts best. With the transitions between bands, the lowest plasmon lies at 0.78 eV, where that polarisation's ε₁ rises through zero and ε₂, with the free electrons' part, is 4.2. With such a loss a zero counts only if its width is under a fifth of its energy, and this one's width is 0.12 eV, which depends on the assumed damping. By axis, the lowest plasmons are: 0.78 eV across c and 7.47 eV (a zero at 0.23 eV is too damped) along c.", "Up to 8 eV, the mean ε₂ of the transitions between bands has local peaks of 18 at 2.4 eV, 11 at 3.8 eV and 5.9 at 6.0 eV. For light polarised across c, the ε₂ of the transitions between bands is already over 1 at 0.3 eV, the lowest energy that is looked at, so no onset is given. It is over 1 at the plasmon, so no clear window, in which it would stay under 1, opens there.", "At 633 nm, depending on the polarisation, it reflects 44% across c and 35% along c, a contrast of 9 points.", "Between 0.5 and 5 eV, a small sphere of it in water absorbs with its most prominent peak at 0.73 eV, where its cross-section for each volume is 12 μm² per μm³ and ε is −3.4 + 4.6i for the polarisation that absorbs most. By 5 eV that cross-section has risen further, to 96. The sphere's plasmon needs ε₁ near −3.5 and a small ε₂.", "From 3.81 eV to 5.97 eV, ε₁ is negative for one polarisation and positive for another, and that is the widest of several such stretches. But to count as hyperbolic it has to be larger in size than ε₂ in both, and no such range is 0.05 eV wide. Within that stretch it comes nearest at 4.88 eV, where ε is −3.4 + 4.3i across c and 9.3 + 3.6i along c."]}, "run_times": {"this_property": ["r²SCAN single point with independent-particle optics (5 atoms, 576 k-points, 80 bands, k·p interpolation between the k-points): 65 s on 4 vCPUs (Intel Xeon)."]}}